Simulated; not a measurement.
{"formula": "ScSb", "space_group": "Fm-3m", "property": "phonon spectrum", "method": {"name": "harmonic phonons by finite displacements in r²SCAN+rVV10", "program": "The DFT code for the forces and phonopy 4.13 for the interpolation, with our own scripts for the force constants and sums", "known_error": "In our tests on crystals that r²SCAN makes metals without moments, the entropy at 298 K was typically 2% from the measured one and at worst 13% too low (13 crystals), the highest optical frequency at Γ, without any longitudinal shift, typically 4% and at worst 14% (14), and the zone's boundary wasn't tested."}, "notes": ["The force constants are from frozen waves at 8 distinct wavevectors, on a superlattice that is at least 16 Å across.", "The electrons are smeared by 0.15 eV, which weakens any anomaly that comes from the Fermi surface.", "The sums over the modes are given whether or not the crystal survives to each temperature, and leave out anharmonicity, thermal expansion and the electrons' part.", "The k-points can move a metal's low modes far: in our tests a denser mesh raised one by half in one metal, and made a large imaginary one real in another.", "An instability that the Fermi surface causes between the calculated wavevectors could be missed, as could a weak one to a uniform strain.", "The Debye temperature is that of a Debye spectrum with the same mean frequency, and can lie far from the usual one, which rests on the sound waves.", "The dispersion's lines are in the reciprocal axes of the conventional cell, and run from Γ up to the wave that doubles the primitive cell. A point with * is interpolated, which is least sure for the lowest branches, and can make a real mode imaginary.", "The values leave out spin–orbit coupling."], "structure": {"cell": {"a": 5.859}, "sites": [["Sc", "4a", 0, 0, 0], ["Sb", "4b", 0.5, 0.5, 0.5]], "relaxed_in": "r²SCAN+rVV10", "starting_structure": "a measured one from the Crystallography Open Database"}, "values": {"has_imaginary_modes": false, "highest_frequency_cm-1": 247, "optical_frequencies_at_gamma_cm-1": [216, 216, 216], "frequencies_at_zone_boundary_cm-1": {"X": [73, 73, 81, 206, 206, 217], "L": [124, 124, 149, 174, 174, 247]}, "dispersion_cm-1": {"(ζ, 0, 0)": {"ζ = 0": [0, 0, 0, 216, 216, 216], "ζ = 1/4*": [33, 33, 76, 213, 216, 216], "ζ = 1/2": [54, 54, 132, 196, 216, 216], "ζ = 3/4*": [67, 67, 115, 205, 210, 210], "ζ = 1": [73, 73, 81, 206, 206, 217]}, "(ζ, ζ, 0)": {"ζ = 0": [0, 0, 0, 216, 216, 216], "ζ = 1/4*": [46, 70, 91, 200, 217, 226], "ζ = 1/2": [70, 123, 142, 175, 217, 223], "ζ = 3/4*": [80, 103, 113, 193, 216, 222], "ζ = 1": [73, 73, 81, 206, 206, 217]}, "(ζ, ζ, ζ)": {"ζ = 0": [0, 0, 0, 216, 216, 216], "ζ = 1/8*": [40, 40, 56, 211, 211, 224], "ζ = 1/4": [76, 76, 103, 200, 200, 239], "ζ = 3/8*": [108, 108, 135, 184, 184, 246], "ζ = 1/2": [124, 124, 149, 174, 174, 247]}}, "density_of_states": {"bin_width_cm-1": 20, "percent_of_modes": [0, 1, 2, 9, 12, 11, 13, 1, 3, 14, 21, 11, 2]}, "mean_frequency_cm-1": 154, "mean_frequency_by_element_cm-1": {"Sc": 188, "Sb": 121}, "debye_temperature_of_the_mean_frequency_K": 296, "widest_gap_cm-1": 25, "branch_groups": [{"branches": 3, "range_cm-1": [0, 149], "kinetic_energy_percent": {"Sb": 83, "Sc": 17}}, {"branches": 3, "range_cm-1": [174, 247], "kinetic_energy_percent": {"Sc": 83, "Sb": 17}}], "zero_point_energy_meV_per_atom": 28.7, "vibrational_free_energy_meV_per_atom": {"50 K": 28, "100 K": 24, "200 K": 4, "298 K": -27, "600 K": -167, "1000 K": -411}, "vibrational_entropy_J_per_K_mol_atoms": {"50 K": 3.7, "100 K": 12.2, "200 K": 25.9, "298 K": 35.1, "600 K": 52.1, "1000 K": 64.7}, "isochoric_heat_capacity_J_per_K_mol_atoms": {"50 K": 7.8, "100 K": 16.7, "200 K": 22.3, "298 K": 23.7, "600 K": 24.6, "1000 K": 24.8}, "isochoric_specific_heat_at_298_K_J_per_g_K": 0.284, "mean_on_site_force_constant_N_per_m": {"Sc": 100, "Sb": 120}, "rms_displacement_along_one_axis_at_298_K_Å": {"Sc": 0.09, "Sb": 0.082}, "rms_displacement_along_one_axis_at_0_K_Å": {"Sc": 0.048, "Sb": 0.037}}, "ground_state": {"method": "r²SCAN+rVV10", "program": "dft", "energy_above_hull_meV_per_atom": 0, "magnetic_order": "none"}, "notes_on_the_results": {"notes": ["The zone's boundary is listed only where a wave doubles the cell. The softest mode there has 76% of its kinetic energy on Sb and 24% on Sc, and moves the atoms mostly across the wavevector."]}, "run_times": {"this_property": ["r²SCAN+rVV10 single point (2 atoms, 16×16×16 k-mesh): 12 s on 4 vCPUs (Intel Xeon).", "r²SCAN+rVV10 single point, 11 runs: from 11 s (2 atoms, 16×16×16 k-mesh) to 73 s (8 atoms, 1,024 k-points) on 16 vCPUs, summing to 5.2 min.", "phonopy, phonon spectrum and thermal properties from given force constants (2 atoms): 2 s on 4 vCPUs (AMD EPYC).", "phonopy, phonon density of states from given force constants (2 atoms): 2 s on 4 vCPUs (AMD EPYC).", "phonopy, phonon dispersion from given force constants (2 atoms): 1 s on 4 vCPUs (AMD EPYC).", "Together these used 85 vCPU-minutes."]}}